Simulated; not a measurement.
{"formula": "CsInThBr6", "space_group": "P-31c", "property": "relaxed structure and formation energy", "method": {"name": "r²SCAN+rVV10", "program": "our DFT code"}, "notes": ["A learned potential took the relaxation's first steps, and DFT finished it. No distortion of lower symmetry was looked for, except any that an order of spins or orbitals brings, so the crystal may be unstable against one.", "The values with spin–orbit coupling rest on a further run, with no atom moved. All the others leave it out. In our tests on ThN and ThTe, the coupling raised the formation energy by 0.01 eV per atom in our DFT code, but by 0.06 and 0.03 in VASP.", "The hull is built from a list of measured and predicted phases of these elements, in the same method. Most of those were relaxed by a learned potential and then loosely by DFT, which in a few left the potential's cell as it was.", "In our tests the cohesive energies of Th to Cm missed by up to 1 eV per atom.", "The formation energy is relative to bcc Cs, fcc In, fcc Th and solid Br₂.", "Our list of phases has no other structure of this formula, so none was compared.", "Thorium has no stable isotope, so this crystal is radioactive.", "The gap of a halide in r²SCAN+rVV10 is typically 25 to 35% too narrow, by our tests."], "values": {"formation_energy_eV_per_atom": -1.685, "energy_above_hull_meV_per_atom": 73, "cohesive_energy_eV_per_atom": 3.76, "band_gap_eV": 3.13, "gap_is_direct": true, "least_direct_gap_eV": 3.13, "density_g_per_cm3": 4.34, "volume_Å3_per_atom": 40.8, "magnetic_order": "none", "formation_energy_with_spin_orbit_eV_per_atom": -1.682, "band_gap_with_spin_orbit_eV": 3.11, "least_direct_gap_with_spin_orbit_eV": 3.11, "dimensions_of_bonding": 3, "is_polar": false, "nearest_neighbours_Å": {"Th–Br": 2.84, "In–Br": 3.3, "Cs–Br": 3.63}, "neighbours": {"Cs": "6 Br at 3.63 Å", "In": "6 Br at 3.30 Å", "Th": "6 Br at 2.84 Å [ThBr₆ octahedron, angles 85 to 93°]", "Br": "1 Th at 2.84 Å, 1 In at 3.30 Å and 1 Cs at 3.63 Å"}, "lowest_mixture_of_other_formulas": [{"formula": "Cs2ThBr6", "space_group": "P-3m1", "share_of_atoms": 0.5, "formation_energy_eV_per_atom": -2.087, "structure_is_by_analogy": true}, {"formula": "In2ThBr6", "space_group": "C2/c", "share_of_atoms": 0.5, "formation_energy_eV_per_atom": -1.43, "structure_is_from": "the Materials Project"}], "energy_above_that_mixture_meV_per_atom": 73}, "structure": {"cell": {"a": 8.562, "c": 11.566}, "sites": [["Cs", "2c", "1/3", "2/3", 0.25], ["In", "2b", 0, 0, 0], ["Th", "2d", "2/3", "1/3", 0.25], ["Br", "12i", 0.0696, 0.3843, 0.6108]], "relaxed_in": "r²SCAN+rVV10", "before_relaxation": {"source": "a calculated one from the Alexandria database", "space_group": "P-31c", "cell": {"a": 8.584, "c": 12.676}, "sites": [["Cs", "2c", "1/3", "2/3", 0.25], ["In", "2b", 0, 0, 0], ["Th", "2d", "2/3", "1/3", 0.25], ["Br", "12i", 0.0705, 0.3855, 0.6203]]}}, "notes_on_the_results": {"notes": ["Through its 6 Br, In shares corners with 6 Th. Through its 6 Br, Th shares corners with 6 In. That count leaves out Cs.", "No moments survive from a start with parallel spins.", "The band gap is direct, at Γ."], "on_the_method": {"known_error": "On compounds with a large volume per atom in our tests, it missed measured formation enthalpies by 0.06 eV per atom and volumes by 1.7% on average. Its competing phases and elements may have used any of our builds. Put on one zero, their energies agreed within 0.13 meV per atom in nine of ten, but about one magnetic run in fifty ended in another state."}}, "run_times": {"relaxation_and_ground_state": ["The learned potential PET-MAD, first guess at the structure, which DFT may not use (18 atoms): 20 s on 4 vCPUs (AMD EPYC).", "Our DFT code, r²SCAN+rVV10 single point, 2 runs (18 atoms): 17 s (12 k-points) and 37 s (18 k-points, spin-polarised) on 4 vCPUs (Intel Xeon).", "Our DFT code, r²SCAN+rVV10 relaxation, 2 runs (18 atoms): 20 s (18 k-points, 6 steps) and 21 s (81 k-points, 2 steps) on 16 vCPUs (Intel Xeon).", "Our DFT code, r²SCAN+rVV10 single point with band energies, 2 runs (18 atoms, 18 k-points): 10 s (bands at 9 k-points) and 19 s (bands at 32 k-points) on 16 vCPUs (Intel Xeon).", "Our DFT code, r²SCAN+rVV10+SOC single point with band energies (18 atoms, 12 k-points, bands at 8 k-points): 19 s on 16 vCPUs (Intel Xeon).", "Together these used 29 vCPU-minutes."]}}